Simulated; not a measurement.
{"formula": "Mn4Co5Ga", "space_group": "P4/mmm", "property": "surface energy and work function", "of": {"face": "(1 0 1)", "termination": "MnCo, with MnCo at 0.56 Å and CoGa at 1.12 Å beneath it as cut"}, "method": {"name": "r²SCAN on a slab", "program": "dft", "known_error": "In our r²SCAN tests on four faces of Fe and Ni, work functions were 0.25 to 1.0 eV too low, and Fe's mean surface energy matched measurement; other magnets' are untested."}, "notes": ["The slab was started in the crystal's magnetic order, and no other was tried at the face.", "The surface stress is rough: in our test on one face of a metal, it went from 0.8 to 1.9 N/m with the mesh and the thickness.", "The moments are sizes, for each element's outermost atoms, however deep those lie. Each is within a sphere whose radius is about 0.4 of its atom's shortest bond, so a change in that bond at the face changes the value by that alone.", "The cut breaks 38.7 Mn–Co (2.47 to 2.48 Å), 14.5 Co–Co (2.83 to 2.86 Å), 12.1 Mn–Mn (2.82 to 2.86 Å), 9.7 Co–Ga (2.47 Å) and 2.4 Ga–Ga (2.86 Å) bonds per nm², for the two new faces together.", "The slab is bare and stoichiometric. A learned potential (PET-OMat) chose its cut and starting positions, from which r²SCAN relaxed it. A reconstruction may have been missed, and no other thickness was tried.", "The remaining notes are on the crystal's structure and ground state.", "r²SCAN puts the magnetic metals Cr, Fe and Co too low in energy beside many of their compounds, so one that has been made can seem unstable, most of all where that element is among its competing phases.", "r²SCAN can give a metal moments that are too large, or that the real one lacks, and can choose the wrong order.", "r²SCAN's large moments on Mn made several metals' volumes over 5% too large in our tests."], "values": {"surface_energy_J_per_m2": 2.17, "work_function_eV": 3.91, "tensile_surface_stress_averaged_over_directions_N_per_m": 1.6, "outer_atoms_move_out_from_slab_middle_A": {"Co": 0.01, "Mn": 0.04}, "moment_within_spheres_of_topmost_atoms_μB": {"Mn": 3.84, "Co": 2.05}, "their_moment_within_spheres_in_the_crystal_μB": {"Mn": 3.04, "Co": 1.13}}, "structure": {"cell": {"a": 2.862, "c": 14.148}, "sites": [["Mn", "2g", 0, 0, 0.0998], ["Mn", "2g", 0, 0, 0.2993], ["Co", "1c", 0.5, 0.5, 0], ["Co", "2h", 0.5, 0.5, 0.1993], ["Co", "2h", 0.5, 0.5, 0.4002], ["Ga", "1b", 0, 0, 0.5]], "relaxed_in": "r²SCAN", "starting_structure": "a calculated one from the Alexandria database", "slab": {"atoms": 80, "thickness_A": 11.2, "surface_cell": {"a": 2.86, "b": 28.87, "gamma": 90.0}}}, "ground_state": {"method": "r²SCAN", "program": "dft", "energy_above_hull_meV_per_atom": 60, "magnetic_order": "antiferromagnetic"}, "run_times": {"this_property": ["The learned potential PET-OMat, first guess at the structure, which DFT may not use (20 atoms): 10 s on 4 vCPUs (Intel Xeon).", "The learned potential PET-OMat, screening and relaxations of candidate slabs, 3 runs (at most 96 atoms): from 35 s (1 face) to 86 s (6 faces) on 16 vCPUs, summing to 2.7 min.", "r²SCAN relaxation in a fixed cell (20 atoms, 169 k-points, spin-polarised, cell with vacuum, 4 steps): 89 s on 4 vCPUs (Intel Xeon 6975P-C).", "r²SCAN relaxation in a fixed cell (40 atoms, 91 k-points, spin-polarised, cell with vacuum, 7 steps): 3.2 min on 16 vCPUs (AMD EPYC).", "r²SCAN single point (20 atoms, 361 k-points, spin-polarised, cell with vacuum): 4.2 min on 4 vCPUs (Intel Xeon Platinum 8488C).", "r²SCAN single point, 3 runs (spin-polarised): from 19 s (20 atoms, 1,083 k-points) to 3.9 min (40 atoms, 190 k-points, cell with vacuum) on 16 vCPUs (AMD EPYC), summing to 5.6 min.", "r²SCAN single point, 2 runs (20 atoms, spin-polarised): 5 s (874 k-points) and 5 s (912 k-points) on one H100 GPU.", "r²SCAN relaxation in a fixed cell, 2 runs (80 atoms, 26 k-points, spin-polarised, cell with vacuum): 7.0 min (8 steps) and 13 min (7 steps) on 16 vCPUs.", "r²SCAN single point, 2 runs (80 atoms, 38 k-points, spin-polarised, cell with vacuum): 3.2 to 16 min each on 16 vCPUs.", "Together these used 14 vCPU-hours and 10 s of an H100.", "These runs were for 4 cuts of its faces together."]}}